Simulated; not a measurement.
{"formula": "Rb2AgVBr6", "space_group": "C2/m", "property": "altermagnetism and spin splitting", "method": {"name": "r²SCAN+U+rVV10 (U = 1 eV on V)", "program": "dft", "known_error": "Its classing of a given order agreed with a second analysis for all 137 antiferromagnets in our tests, so it is as sure as the calculated order and structure."}, "notes": ["These values belong to the calculated collinear order, which may well not be the real one, and another order would have others.", "In the calculated order, spins are opposed in all of the V–V pairs at 6.79 Å and in none at 7.26 Å. The real crystal's pattern can be another.", "The remaining notes are on the crystal's structure and ground state.", "In our tests on five chlorides and bromides, the gap in r²SCAN with a U was up to 1.5 eV too narrow.", "r²SCAN+U+rVV10 can choose the wrong magnetic order, or give one to a crystal that really has none.", "With a U, an order of the d orbitals can distort a crystal far more than it really does."], "caution": "The crystal's structure or ground state is in some doubt; see the notes after the results.", "values": {"is_altermagnet": false, "largest_spin_moment_within_a_sphere_μB": 1.87}, "structure": {"cell": {"a": 12.519, "b": 7.359, "c": 6.788, "beta": 99.75}, "sites": [["Rb", "4i", 0.3316, 0, 0.2529], ["Ag", "2a", 0, 0, 0], ["V", "2c", 0, 0, 0.5], ["Br", "4i", 0.1681, 0, 0.783], ["Br", "8j", 0.0869, 0.246, 0.3133]], "relaxed_in": "r²SCAN+U+rVV10 (U = 1 eV on V)", "starting_structure": "a calculated one, made by putting other elements into a structure from the Materials Project or the Crystallography Open Database and relaxing it with the learned potential PET-OMat"}, "ground_state": {"method": "r²SCAN+U+rVV10", "program": "dft", "energy_above_hull_meV_per_atom": 12, "magnetic_order": "antiferromagnetic", "kind_of_order_is_decided_in_this_method": false}, "notes_on_the_results": {"notes": ["It isn't an altermagnet, since a translation takes one spin's atoms to the other's, which makes the two spins' bands the same at every k-point. None of the orders that were searched is one.", "The remaining notes are on the crystal's structure and ground state.", "The crystal's relaxation began in space group P-3m1 with 10 atoms in the primitive cell, and didn't keep that symmetry.", "The magnetic order is undecided, since the lowest states are too close to rank with confidence."]}}